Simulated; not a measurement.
{"formula": "Sr2NiTeO6", "space_group": "P2_1/c", "property": "lattice thermal conductivity", "of": {"temperature_K": 600}, "method": {"name": "the phonons' Boltzmann equation with three-phonon, four-phonon and isotope scattering but none by spins, and wave-like tunnelling between branches, on forces from r²SCAN+U", "program": "The DFT code, phono3py 4.13 and FourPhonon 1.3, with our own scripts for the force constants", "known_error": "In our test of r²SCAN near 300 K on 7 crystals with such strongly damped phonons, it was typically a factor of 1.4 from the measured value, and mostly too low. None of those was a metal or a magnet, or held hydrogen."}, "notes": ["The crystal is taken as perfectly ordered, and any mixing of its elements on one kind of site, as in a solid solution, would usually lower the conductivity, and greatly if their masses differ widely.", "The conductivity is a mean over directions, for the perfect lattice as it is at 0 K, whether or not that survives to this temperature.", "The force constants were fitted to the forces in 36 randomly displaced supercells, with Born charges found by perturbation theory with PBEsol+U, on the crystal as relaxed in that, with a U of 6.2 eV on Ni.", "The strongest bonds set the cubic forces' share, which says little of a loosely held atom.", "The carriers' medians are weighted by the heat that each mode carries, and that of the free path needn't be the product of the other two. These medians follow whichever modes still carry the heat, so more scattering can raise them.", "Branches are counted from the lowest at each wavevector.", "The phonons' mesh has 315 wavevectors, and a listed mode's share of the heat is that of all its equivalent wavevectors together. The modes nearest Γ also stand for the longer waves that the mesh misses, so their shares, and those of the lowest frequencies, depend on the mesh. The four-phonon rates are sampled at random, so the lifetime and share of a mode that is scattered mostly that way can be far off.", "Tunnelling between branches is in the conductivity, and is left out of the shares of the heat and of the medians.", "An element's sites are numbered in the order in which the structure lists them.", "The heat capacity and the diffusivity too are the vibrations' alone.", "Wavevectors q are in the reciprocal axes of the conventional cell.", "The values leave out spin–orbit coupling.", "The remaining notes are on the crystal's structure and ground state.", "In our tests on oxides of divalent Mn or Ni, the gap in r²SCAN with a U was mostly too narrow, by up to 1.8 eV.", "r²SCAN+U can choose the wrong magnetic order, or give one to a crystal that really has none."], "caution": "Some of these results are doubtful; see the notes after them.", "structure": {"cell": {"a": 5.629, "b": 5.588, "c": 9.7, "beta": 125.41}, "sites": [["Sr", "4e", 0.2523, 0.0148, 0.7496], ["Ni", "2a", 0, 0, 0], ["Te", "2d", 0.5, 0, 0.5], ["O", "4e", 0.2061, 0.0045, 0.2597], ["O", "4e", 0.2688, 0.721, 0.0281], ["O", "4e", 0.3092, 0.2381, 0.0279]], "relaxed_in": "r²SCAN+U (U = 2.4 eV on Ni)", "starting_structure": "a calculated one from the Alexandria database"}, "values": {"conductivity_W_per_m_K": 1.4, "conductivity_by_axis_W_per_m_K": {"a": 1.4, "b": 1.4, "c": 1.3}, "principal_conductivities_W_per_m_K": [1.2, 1.4, 1.4], "isotopically_pure_conductivity_W_per_m_K": 1.4, "conductivity_in_100_nm_grains_W_per_m_K": 1.3, "conductivity_by_axis_within_one_100_nm_grain_W_per_m_K": {"a": 1.4, "b": 1.4, "c": 1.2}, "frequency_below_which_heat_is_carried_in_100_nm_grains_cm-1": {"50%": 71, "90%": 431}, "percent_of_heat_by_the_lowest_three_branches_in_100_nm_grains": 60, "lattice_thermal_diffusivity_mm2_per_s": 0.43, "isochoric_heat_capacity_MJ_per_m3_K": 3.12, "heat_carriers": {"median_free_path_nm": 3.6, "median_speed_km_per_s": 2.6, "median_lifetime_ps": 1.4, "percent_of_heat_capacity_that_carries_half_the_heat": 1.1}, "frequency_below_which_heat_is_carried_cm-1": {"50%": 69, "90%": 391}, "percent_of_heat_by_frequency_cm-1": {"0 to 100": 67, "100 to 200": 15, "200 to 300": 6, "300 to 400": 2, "400 to 500": 2, "500 to 600": 2, "600 to 700": 5, "over 700": 1}, "percent_of_heat_by_branch": {"1": 19, "2": 32, "3": 12, "4": 3, "5": 2, "6": 1, "7 to 60": 32}, "modes_that_carry_the_most_heat": [{"branch": 2, "at": "q = (0, 0, 1/5)", "equivalent_wavevectors": 2, "frequency_cm-1": 30, "speed_km_per_s": 3.5, "lifetime_ps": 9.3, "percent_of_heat": 3.0}, {"branch": 3, "at": "q = (0, 1/9, 0)", "equivalent_wavevectors": 2, "frequency_cm-1": 41, "speed_km_per_s": 5.9, "lifetime_ps": 4.4, "percent_of_heat": 2.9}, {"branch": 2, "at": "q = (1/7, 1/9, −1/5)", "equivalent_wavevectors": 4, "frequency_cm-1": 38, "speed_km_per_s": 3.4, "lifetime_ps": 5.8, "percent_of_heat": 2.9}, {"branch": 3, "at": "q = (1/7, 0, −1/5)", "equivalent_wavevectors": 2, "frequency_cm-1": 55, "speed_km_per_s": 6.0, "lifetime_ps": 2.9, "percent_of_heat": 2.8}, {"branch": 2, "at": "q = (0, 1/9, 0)", "equivalent_wavevectors": 2, "frequency_cm-1": 23, "speed_km_per_s": 3.4, "lifetime_ps": 12, "percent_of_heat": 2.6}, {"branch": 2, "at": "q = (1/7, 1/9, 0)", "equivalent_wavevectors": 4, "frequency_cm-1": 42, "speed_km_per_s": 3.3, "lifetime_ps": 4.5, "percent_of_heat": 2.1}, {"branch": 2, "at": "q = (0, 1/9, 1/5)", "equivalent_wavevectors": 4, "frequency_cm-1": 36, "speed_km_per_s": 3.3, "lifetime_ps": 4.6, "percent_of_heat": 2.0}, {"branch": 2, "at": "q = (1/7, 0, −1/5)", "equivalent_wavevectors": 2, "frequency_cm-1": 30, "speed_km_per_s": 3.5, "lifetime_ps": 6.0, "percent_of_heat": 2.0}], "heat_capacity_weighted_anharmonic_linewidth_percent_of_frequency": 7.0, "cubic_forces_at_classical_thermal_displacements_percent_of_harmonic": 21, "four_phonon_percent_of_heat_carrying_phonons_scattering": 28, "tunnelling_percent_of_conductivity": 40}, "ground_state": {"method": "r²SCAN+U", "program": "dft", "energy_above_hull_meV_per_atom": 0, "magnetic_order": "antiferromagnetic"}, "notes_on_the_results": {"notes": ["The direction of the lowest principal value lies 6° from the normal to a and b.", "The forces are those of the antiferromagnetic state that was calculated, at 0 K. Its spins then have less symmetry than the crystal, so the fit averages the force constants over their domains, and misses the harmonic forces by 0.5%. Heat that the spins carry is left out, and so is their scattering of phonons. That scattering would lower the lattice's part, above all where the spins are disordered. In our test at 300 K, MnF₂, MnO and MnTe, and NiO and Fe₂O₃ with a U, came out at 0.7 to 1.4 times their measured conductivities, but Cr₂O₃ at 3.4 times.", "The conductivity would be 29% higher without four-phonon scattering, and unchanged in the relaxation-time approximation.", "Our own correction for the longest sound waves, which phono3py's mesh samples poorly, gives 8% of the conductivity.", "The grains' walls are taken to scatter every phonon. The conductivity in grains includes 0.55 W/(m K) of tunnelling, which was calculated again with the walls' scattering added to the modes' widths. The values by axis within one grain include tunnelling.", "Tunnelling isn't calculated again for the mean values without four-phonon scattering and with one isotope of each element, but is held at 0.55 W/(m K).", "By the fitted force constants, the lowest optical mode at Γ is 66 cm⁻¹, with 52% of its kinetic energy on Sr and 48% on O (24% on O2 and 23% on O3); and the lowest mode of the waves that double the cell, at q = (0, 0, 1/2), is 56 cm⁻¹, moving the atoms mostly along b, with 51% of its kinetic energy on Sr, 33% on O (16% on O3 and 16% on O2) and 11% on Te. A mode can be low because its atoms are heavy, so these shares needn't show which atom is held most loosely.", "At 600 K its phonons are strongly damped. Heat then also shifts their frequencies, which is left out, and can change the value by a third or more.", "A separate calculation of its harmonic spectrum, by frozen waves, found no imaginary mode at its own wavevectors."]}, "run_times": {"this_property": ["Drawing of randomly displaced supercells: 2 s on 4 vCPUs (AMD EPYC).", "r²SCAN+U single point, 40 runs (spin-polarised): from 32 s (160 atoms, 2 k-points) to 3.6 min (200 atoms, 4 k-points) on 16 vCPUs, summing to 73 min.", "PBEsol+U single point, 2 runs (40 atoms, spin-polarised): 8 s (16 k-points) and 70 s (90 k-points) on 16 vCPUs.", "PBEsol+U relaxation (40 atoms, 16 k-points, spin-polarised, 6 steps): 41 s on 16 vCPUs (Intel Xeon).", "PBEsol+U single point with band energies, 3 runs (40 atoms, 90 k-points, spin-polarised): from 53 s (bands at 17 k-points) to 4.4 min (bands at 92 k-points) on 16 vCPUs (Intel Xeon), summing to 6.5 min.", "PBEsol+U DFPT permittivity and Born charges with their ground state (40 atoms, 36 k-points, further k-points of its own for the field's response, spin-polarised): 7.8 min on 16 vCPUs (Intel Xeon).", "phono3py and FourPhonon, phonon Boltzmann transport with three-phonon scattering and randomly sampled four-phonon processes, after a fit of force constants to given forces (20 atoms, 315 three-phonon q-points): 4.9 min on 16 vCPUs (AMD EPYC).", "Together these used 25 vCPU-hours."]}}